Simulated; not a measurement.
{"material": "amorphous Si₂Ta₂O₉ on GaN", "family": "amorphous insulators on GaN and silicon carbide", "design": {"channel": "GaN", "host": "Si", "guest": "Ta", "share": 0.5, "nitrogen": 0}, "what": "one cell of amorphous Si₂Ta₂O₉", "formula": "Ta16O72Si16", "method": "Quenched from the melt with the learned potential PET-MAD, which also gave the vibrations, and relaxed with its cell in r²SCAN (our DFT code). The gap with vibrations is from one snapshot, so its difference from the gap at rest is noisy. A gap is at Γ. It passes over one filled level for every 20 anions, and up to as many empty ones that are spread over fewer than ten atoms. The optical permittivity is from r²SCAN in VASP.", "check_against_measurements": {"summary": "Barriers for holes were compared with 18 photoemission values from three groups, mostly of simple oxides on GaN. A change of insulator within one group's values was 0.63 eV off, against 1.03 eV for predicting no change, but among the metal oxides alone it was hardly better than predicting no change. Barriers for electrons failed the same check (1.6 eV off, no better than no change), and oxynitrides, the interface's own dipole and the other properties are unchecked.", "properties": {"barrier for holes": {"bar": "missed, with an error in a change of 0.63 eV, where 0.5 was allowed and predicting no change gives 1.03", "least_change_taken_as_resolved": "0.65 eV"}}, "failed": {"barrier for electrons": "an error in a change of 1.63 eV, against a bar of 0.50 and 1.60 for predicting no change"}}, "known_limit": "Against 12 measured cases on GaN and SiC, ten of this method's conduction edges were within about 0.8 eV, as often high as low. MgO's was about 3 eV too low, and that of an oxide of Al and Ti 1.5 eV too high. So a change in the barrier for electrons between insulators was no better than predicting none.", "caveats": ["By our own rule, a cell is partly crystallised if its cations' strongest Bragg peak is over half a perfect crystal's. Glassy ones have 0.15 to 0.4 of it, and some lie between.", "The hybrid's gaps of these glasses can miss those of real films by about 2 eV either way. Silica's is 9.9 eV against a measured 8.9 (Afanas'ev and Stesmans, 2000), and MgO's barriers on GaN are 2.3 eV for holes and 0.1 for electrons, against a measured 1.2 and 2.8 (Supardan and colleagues, 2019)."], "quench_ps": 13.8, "partly_crystallised": false, "density_g_cm3": 4.81, "optical_permittivity_zz": 3.076, "gap_ev": {"r2scan": 4.114, "hse06": 5.258, "dielectric_dependent_pbe0": 6.761, "dielectric_dependent_pbe0_with_vibrations": 6.472}, "cations": {"Si": {"anions_around": 4.0, "median_bond_angstrom": 1.621}, "Ta": {"anions_around": 5.375, "median_bond_angstrom": 1.926}}, "largest_force_left_ev_angstrom": 0.062, "structure_from_learned_potential": {"lattice_angstrom": [[11.608, 0.0, 0.0], [0.0, 11.608, 0.0], [0.0, 0.0, 11.608]], "sites_fractional": [["O", 0.0131, 0.2151, 0.76], ["O", 0.3329, 0.1428, 0.2677], ["O", 0.5124, 0.7695, 0.298], ["O", 0.3377, 0.1685, 0.675], ["O", 0.6855, 0.6278, 0.2581], ["O", 0.3275, 0.6883, 0.1014], ["O", 0.6862, 0.3888, 0.1228], ["O", 0.6014, 0.5767, 0.781], ["Ta", 0.3624, 0.0702, 0.5461], ["O", 0.3969, 0.6013, 0.8876], ["Ta", 0.2073, 0.23, 0.3272], ["O", 0.9305, 0.7697, 0.9482], ["O", 0.0665, 0.1565, 0.3631], ["Ta", 0.4926, 0.1245, 0.3003], ["Ta", 0.22, 0.787, 0.5477], ["O", 0.1868, 0.2979, 0.9429], ["Si", 0.8414, 0.8493, 0.8677], ["O", 0.3128, 0.5701, 0.2929], ["O", 0.1981, 0.7947, 0.8882], ["O", 0.2594, 0.9474, 0.5569], ["Si", 0.9901, 0.1156, 0.4734], ["Si", 0.9866, 0.9098, 0.6472], ["Ta", 0.0277, 0.6869, 0.0452], ["O", 0.6888, 0.2507, 0.5346], ["O", 0.2148, 0.3864, 0.3752], ["O", 0.8942, 0.6884, 0.3591], ["Si", 0.2663, 0.8108, 0.1356], ["O", 0.0225, 0.03, 0.5811], ["O", 0.2849, 0.4647, 0.082], ["O", 0.5393, 0.7855, 0.7505], ["Si", 0.2101, 0.5262, 0.3753], ["O", 0.9017, 0.4674, 0.3685], ["O", 0.8875, 0.8565, 0.5562], ["O", 0.4395, 0.9728, 0.3952], ["O", 0.8684, 0.3733, 0.6798], ["O", 0.1527, 0.0255, 0.9012], ["Si", 0.4069, 0.8411, 0.3561], ["O", 0.4932, 0.0111, 0.6406], ["O", 0.421, 0.4174, 0.7833], ["Si", 0.3472, 0.5627, 0.1581], ["O", 0.5077, 0.3962, 0.5541], ["O", 0.7695, 0.9971, 0.1935], ["O", 0.4835, 0.5266, 0.164], ["Ta", 0.8937, 0.4606, 0.5404], ["Ta", 0.8114, 0.737, 0.4932], ["Si", 0.9567, 0.578, 0.3001], ["Si", 0.2483, 0.9245, 0.9111], ["O", 0.2913, 0.9126, 0.0447], ["O", 0.543, 0.9334, 0.9558], ["O", 0.2547, 0.1713, 0.4706], ["Ta", 0.2508, 0.6484, 0.8285], ["O", 0.1974, 0.2775, 0.1648], ["Ta", 0.5548, 0.2879, 0.0502], ["Ta", 0.5146, 0.937, 0.7953], ["O", 0.6287, 0.1515, 0.0187], ["O", 0.9777, 0.1705, 0.0037], ["O", 0.6614, 0.1434, 0.3306], ["O", 0.0921, 0.825, 0.6619], ["O", 0.5385, 0.0142, 0.1881], ["O", 0.5581, 0.4268, 0.9496], ["O", 0.7271, 0.472, 0.53], ["O", 0.8059, 0.1473, 0.6966], ["Ta", 0.6598, 0.9769, 0.0685], ["Si", 0.6344, 0.3722, 0.5021], ["O", 0.8916, 0.0492, 0.4012], ["O", 0.6554, 0.0147, 0.7734], ["O", 0.5156, 0.2665, 0.2059], ["O", 0.9462, 0.5976, 0.1581], ["O", 0.0936, 0.5695, 0.3159], ["Si", 0.1816, 0.4783, 0.6114], ["O", 0.1175, 0.599, 0.9545], ["O", 0.3052, 0.8511, 0.2602], ["O", 0.3665, 0.7691, 0.4656], ["O", 0.9468, 0.2327, 0.5373], ["O", 0.756, 0.7531, 0.8089], ["O", 0.3927, 0.2729, 0.0205], ["O", 0.5519, 0.2261, 0.7112], ["Ta", 0.6532, 0.1155, 0.6375], ["O", 0.6867, 0.7072, 0.5979], ["O", 0.4763, 0.1687, 0.4637], ["Si", 0.6437, 0.7643, 0.2559], ["O", 0.2713, 0.3757, 0.613], ["Ta", 0.4185, 0.313, 0.6631], ["O", 0.9159, 0.9173, 0.7692], ["O", 0.6861, 0.0093, 0.5145], ["O", 0.2966, 0.7125, 0.6949], ["O", 0.3516, 0.954, 0.8239], ["O", 0.6142, 0.3977, 0.3639], ["Ta", 0.6212, 0.4809, 0.2308], ["Si", 0.6491, 0.7006, 0.7342], ["Ta", 0.7452, 0.0134, 0.3567], ["Si", 0.5006, 0.5084, 0.8534], ["O", 0.6579, 0.8161, 0.1302], ["Si", 0.2663, 0.3265, 0.0549], ["O", 0.2241, 0.5726, 0.5096], ["O", 0.1222, 0.7763, 0.4341], ["O", 0.719, 0.829, 0.3628], ["O", 0.1259, 0.7814, 0.1298], ["O", 0.0561, 0.4438, 0.5641], ["Si", 0.9056, 0.2392, 0.6747], ["O", 0.8958, 0.617, 0.5723], ["Ta", 0.0844, 0.1758, 0.9011], ["O", 0.171, 0.5349, 0.739], ["O", 0.779, 0.9336, 0.9581]]}, "structure_after_r2scan": {"lattice_angstrom": [[12.334, 0.162, 0.262], [0.162, 10.99, 0.107], [0.262, 0.107, 11.462]], "sites_fractional": [["O", 0.0255, 0.2197, 0.7578], ["O", 0.3327, 0.1766, 0.2789], ["O", 0.5015, 0.7806, 0.3272], ["O", 0.3523, 0.2085, 0.6755], ["O", 0.649, 0.6071, 0.2807], ["O", 0.3312, 0.6947, 0.0981], ["O", 0.653, 0.4048, 0.0839], ["O", 0.6115, 0.5697, 0.8165], ["Ta", 0.3468, 0.084, 0.5696], ["O", 0.3917, 0.5814, 0.8799], ["Ta", 0.1925, 0.2342, 0.3345], ["O", 0.9387, 0.7767, 0.9512], ["O", 0.0634, 0.1425, 0.3628], ["Ta", 0.4773, 0.1288, 0.3085], ["Ta", 0.1976, 0.8129, 0.5573], ["O", 0.2046, 0.3023, 0.9428], ["Si", 0.8383, 0.84, 0.8779], ["O", 0.3003, 0.5878, 0.2969], ["O", 0.1864, 0.7868, 0.9105], ["O", 0.2401, 0.9678, 0.6112], ["Si", 0.9738, 0.1067, 0.4629], ["Si", 0.9557, 0.8835, 0.6352], ["Ta", 0.0514, 0.6957, 0.0307], ["O", 0.7325, 0.2624, 0.5341], ["O", 0.1876, 0.4034, 0.3637], ["O", 0.8726, 0.6638, 0.335], ["Si", 0.2619, 0.8153, 0.1451], ["O", 0.9894, 0.0123, 0.5717], ["O", 0.2808, 0.4624, 0.097], ["O", 0.5618, 0.7855, 0.7522], ["Si", 0.1937, 0.551, 0.3721], ["O", 0.9548, 0.4433, 0.3558], ["O", 0.8711, 0.8272, 0.5424], ["O", 0.4128, 0.9894, 0.4087], ["O", 0.8838, 0.3854, 0.6794], ["O", 0.1614, 0.0296, 0.8864], ["Si", 0.3899, 0.8478, 0.3707], ["O", 0.4648, 0.9946, 0.6445], ["O", 0.4603, 0.4603, 0.7033], ["Si", 0.3467, 0.5636, 0.1641], ["O", 0.5623, 0.4124, 0.4857], ["O", 0.7399, 0.9977, 0.2073], ["O", 0.4705, 0.5191, 0.1748], ["Ta", 0.9404, 0.4401, 0.5284], ["Ta", 0.8077, 0.687, 0.4904], ["Si", 0.9697, 0.5742, 0.2852], ["Si", 0.2446, 0.92, 0.9194], ["O", 0.2744, 0.929, 0.0551], ["O", 0.5405, 0.9236, 0.9621], ["O", 0.2368, 0.1732, 0.4793], ["Ta", 0.2506, 0.6303, 0.832], ["O", 0.1815, 0.2631, 0.1655], ["Ta", 0.537, 0.2833, 0.0443], ["Ta", 0.5064, 0.9363, 0.7946], ["O", 0.6196, 0.1466, 0.0173], ["O", 0.9996, 0.1801, 0.0083], ["O", 0.6252, 0.1154, 0.3668], ["O", 0.0605, 0.7985, 0.6577], ["O", 0.5205, 0.0266, 0.188], ["O", 0.5207, 0.3819, 0.9094], ["O", 0.775, 0.4929, 0.4937], ["O", 0.8196, 0.1579, 0.7252], ["Ta", 0.6433, 0.965, 0.0701], ["Si", 0.6921, 0.3822, 0.4661], ["O", 0.8708, 0.0678, 0.3912], ["O", 0.6265, 0.0405, 0.7818], ["O", 0.5252, 0.2875, 0.2225], ["O", 0.9769, 0.5924, 0.142], ["O", 0.0878, 0.6158, 0.3221], ["Si", 0.2028, 0.4754, 0.5998], ["O", 0.1213, 0.5801, 0.9413], ["O", 0.3063, 0.8569, 0.2658], ["O", 0.3415, 0.7789, 0.483], ["O", 0.9502, 0.2327, 0.5399], ["O", 0.7603, 0.7335, 0.8354], ["O", 0.3847, 0.2545, 0.0517], ["O", 0.564, 0.2438, 0.6729], ["Ta", 0.6851, 0.1346, 0.6519], ["O", 0.7069, 0.6759, 0.6219], ["O", 0.4487, 0.2028, 0.4726], ["Si", 0.6232, 0.7524, 0.2794], ["O", 0.3118, 0.4069, 0.5537], ["Ta", 0.4518, 0.3323, 0.5939], ["O", 0.8898, 0.9055, 0.7602], ["O", 0.7026, 0.0087, 0.5475], ["O", 0.275, 0.7218, 0.7052], ["O", 0.3547, 0.9272, 0.8412], ["O", 0.7077, 0.3676, 0.3248], ["Ta", 0.6065, 0.4485, 0.2298], ["Si", 0.6639, 0.6894, 0.7566], ["Ta", 0.7358, 0.0004, 0.3699], ["Si", 0.4974, 0.5006, 0.8279], ["O", 0.6388, 0.8075, 0.1492], ["Si", 0.2628, 0.3191, 0.0662], ["O", 0.1972, 0.5969, 0.5094], ["O", 0.1299, 0.8516, 0.4309], ["O", 0.7041, 0.8146, 0.3774], ["O", 0.1334, 0.7768, 0.1401], ["O", 0.086, 0.417, 0.5733], ["Si", 0.9185, 0.2423, 0.6852], ["O", 0.9355, 0.6064, 0.5517], ["Ta", 0.0987, 0.1882, 0.899], ["O", 0.2024, 0.5025, 0.7373], ["O", 0.7681, 0.9283, 0.9655]]}, "run_times": ["r²SCAN and HSE06 on the channel's crystal in our DFT code (4 atoms): 11 s on 16 vCPUs (Intel Xeon).", "melt, quench and vibrations of the glass with PET-MAD, 6 runs (104 atoms): 1,718 to 2,191 s each on 4 vCPUs (AMD EPYC).", "r²SCAN relaxation of the glass in our DFT code, 6 runs (104 atoms): 182 to 539 s each on 16 vCPUs (AMD EPYC, Intel Xeon).", "levels of the glass in our DFT code, once with HSE06 and twice with dielectric-dependent PBE0, 6 runs (104 atoms): 229 to 577 s each on 16 vCPUs (AMD EPYC, Intel Xeon).", "melt and quench of the insulator on the channel with PET-MAD, 10 runs (294 atoms): 767 to 2,152 s each on 16 vCPUs (AMD EPYC, Intel Xeon).", "r²SCAN relaxation of the stack in our DFT code, 10 runs (384 atoms): 377 to 738 s each on 16 vCPUs (AMD EPYC, Intel Xeon)."]}